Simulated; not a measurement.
{"formula": "V4SnC2Sb", "space_group": "P-6m2", "property": "optical response and colour of a metal", "method": {"name": "r²SCAN", "program": "dft", "known_error": "In our tests on 21 metals, its reflectance near 633 nm missed the measured one by 4 percentage points in the median, but by 19 to 28 in copper, TiN and AuAl₂, and in an earlier test by 38 in VN."}, "notes": ["The spectrum is that of independent particles, without local fields or spin–orbit coupling. The free electrons' damping isn't calculated, but taken as 0.1 eV. The transitions between bands are smeared by 0.1 eV, and their lifetimes, which would smooth peaks and dips, are left out.", "A reflectance is a flat surface's at normal incidence, and the colour is that of its mirror reflection in daylight. They and ε are means over polarisations. The film is free-standing and has that mean ε, and the sunlight is AM1.5G. The sphere is far smaller than the wavelength, and a value for a range is a mean over photon energy. The dip is the lowest clear local minimum from 390 to 750 nm, and its place is only rough.", "These are the figures of the magnetic order that is given, and can change much with that order. The plasma energy and colour can be far off if the moments are false.", "The lowest plasmon is taken as the first energy at which ε₁ rises through zero with an ε₂ under 2, or under 5 if that zero is sharp. The strongest peak of energy loss can lie far higher. Over 8 eV ε₁ often grazes zero, so the plasmon can be many eV wide, and another zero could have counted. Its energy hasn't been tested against measurement.", "The remaining notes are on the crystal's structure and ground state.", "r²SCAN puts grey tin, the reference for Sn, about 0.1 eV per atom too far below white tin, the metal (against the real difference in Mehl et al., arXiv:2010.07168). So a metal's formation energy can be about 0.1 eV too high for each Sn atom, as our fit to measured intermetallics also finds, with a wide scatter. That changes its energy above the hull only where elemental Sn is a competing phase.", "r²SCAN can give a metal moments that are too large, or that the real one lacks, and can choose the wrong order."], "values": {"unscreened_plasma_energy_of_free_electrons_eV": 4.09, "least_unscreened_plasma_energy_over_polarisations_eV": 2.92, "polarisation_of_plasmon_and_onset": "across c", "lowest_plasmon_eV": 17.55, "interband_onset_eV": null, "reflectance_percent": {"450 nm": 44, "550 nm": 49, "633 nm": 53, "650 nm": 53}, "permittivity_at_633_nm": {"ε1": -1.5, "ε2": 17}, "dip_in_reflectance": {"wavelength_nm": 420, "reflectance_percent": 42}, "interband_ε2": {"0.5 eV": 51, "0.75 eV": 60, "1 eV": 51, "1.25 eV": 38, "1.5 eV": 26, "2 eV": 17, "3 eV": 13, "5 eV": 14}, "plasmonic_quality_−ε1/ε2_at_633_nm": 0.08, "colour_CIELAB": {"L*": 76, "a*": 2, "b*": 5, "C*": 5}, "sunlight_absorbed_by_an_opaque_piece_percent": 41, "daylight_through_a_10_nm_film_percent": 29, "width_of_hyperbolic_range_eV": 0.0, "absorption_of_a_small_sphere_in_water_um2_per_um3": {"400 to 700 nm": 15, "700 to 1350 nm": 5.0}, "mean_interband_ε2_from_800_to_2500_nm": 47}, "structure": {"cell": {"a": 3.139, "c": 12.736}, "sites": [["V", "2g", 0, 0, 0.3288], ["V", "2h", "1/3", "2/3", 0.1757], ["Sn", "1a", 0, 0, 0], ["C", "2i", "2/3", "1/3", 0.2524], ["Sb", "1d", "1/3", "2/3", 0.5]], "relaxed_in": "r²SCAN", "starting_structure": "a calculated one from the Open Quantum Materials Database"}, "ground_state": {"method": "r²SCAN", "program": "dft", "energy_above_hull_meV_per_atom": 90, "magnetic_order": "ferrimagnetic", "kind_of_order_is_decided_in_this_method": false}, "notes_on_the_results": {"notes": ["The free electrons' plasma energy is 4.09 eV (4.6 across c and 2.9 along c). The plasmon is given for light polarised across c, where the crystal conducts best. That polarisation's ε₁ first rises through zero at 1.84 eV, but with an ε₂ of 16 that is too damped to count as a plasmon. The lowest zero that is sharp, or has little loss, is the plasmon at 17.55 eV.", "Up to 8 eV, the mean ε₂ of the transitions between bands has local peaks of 60 at 0.8 eV and 16 at 3.4 eV. For light polarised across c, the ε₂ of the transitions between bands is already over 1 at 0.3 eV, the lowest energy that is looked at, so no onset is given. A clear window, in which it stays under 1 just above the plasmon, is looked for only where the plasmon lies under 5 eV.", "At 633 nm, by axis, ε is 1.3 + 16i across c and −7.0 + 20i along c. Depending on the polarisation, it reflects 48% across c and 61% along c, a contrast of 13 points.", "The absorption of a small sphere of it in water has no strong, clear peak between 0.5 and 5 eV, but rises to 39 μm² per μm³ by 5 eV. The sphere's plasmon needs ε₁ near −3.5 and a small ε₂.", "From 1.85 eV to 2.90 eV, ε₁ is negative for one polarisation and positive for another, and that is the widest of several such stretches. But to count as hyperbolic it has to be larger in size than ε₂ in both, and no such range is 0.05 eV wide. Within that stretch it comes nearest at 2.68 eV, where ε is 5.1 + 14i across c and −3.6 + 12i along c."]}, "run_times": {"this_property": ["r²SCAN single point with independent-particle optics (8 atoms, 1,024 k-points, 101 bands, k·p interpolation between the k-points, spin-polarised): 3.5 min on 4 vCPUs (AMD EPYC)."]}}